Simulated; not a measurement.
{"property": "core-level binding energies and their shifts (XPS)", "surface": "AlN(10-10), with one OH on each top Al and one H on each top N", "species": "BCl3 (boron trichloride), adsorbed whole. Its B is bonded to 1 O of the surface. It accepts 3 hydrogen bonds. Within the slab 1 O–H bond opened and 1 O–H bond formed.", "structure_from": "r²SCAN+rVV10 in our DFT code relaxed it, after a search with a learned potential. It's the lowest structure found in which the adsorbate stays whole, and its reactions, which may lead lower, weren't searched for. In that functional it lies at -1.62 eV from the clean slab and the free adsorbate.", "series": ["Core levels after adsorption of BCl3 on AlN(10-10), changing how the surface is ended"], "slab": "The slab was cut from the bulk crystal, with 4 bilayers and the same ending on its back. That and the lowest 2 bilayers are held. The best arrangements from annealing with the learned potential PET-MAD-S were at most 0.01 eV lower in DFT. Here its cell has 48 Al, 48 N, 12 O, 24 H, B and 3 Cl in all, on 0.93 nm², which makes 1.08 of the added species per nm². The clean face is metastable, as a rearranged form of a slab of 132 atoms lies about 1.3 eV lower in r²SCAN+rVV10.", "definition": "A binding energy is the energy that takes one electron out of that atom's core shell, with the other electrons relaxed and the nuclei held, as in the main line of an X-ray photoelectron spectrum (XPS). It counts from the clean face's vacuum level, with the substrate's own lines held where they are on the clean face, as spectra are aligned in practice. A measured spectrum counts from the sample's Fermi level, and so lies several eV lower, so it's the distances between the lines here, the substrate's included, that compare with one. A shift is this line less the other, so that a positive one is a higher binding energy. Its initial-state part is the change in the depth of the shell's Kohn–Sham level without a hole, and its final-state part is the rest, which is negative where the hole is better screened. Satellites, multiplets and vibrations are left out.", "method": "Plane-wave PAW DFT in VASP 6.6.1, in r²SCAN, HSE06 and PBEsol, all on that one structure, with a cutoff of 450 eV, real-space projectors, Gaussian smearing of 0.05 eV, the Γ point, and the Coulomb kernel cut off across the vacuum. The PAW files are Al_GW, N_GW, O, H, B and Cl_GW. Each energy is the difference of two self-consistent total energies, with and without the hole (ΔSCF). The hole is spherical and has no spin, and the rest of the core is frozen. The runs have no spin. The electron leaves the slab. Our own classical correction turns the thin slab, with a hole in every cell, into a thick solid with one hole. It treats the hole as a charge in a layered dielectric (after Komsa and Pasquarello, Phys. Rev. Lett. 110, 095505, 2013), whose permittivity is the slab's own answer to a field in r²SCAN. With a hole the bands' fillings are held, with few or no empty bands, so VASP's warnings of too few bands and of their order are expected. The energy is minimised until a step gains under 3 meV, or for at most 16 steps (twice, if those still gain over 30), in PBEsol from the ground state's orbitals, and then in each other functional from the last one's. That aims at the state which grows out of the ground state, though where the hole pulls an empty level down, electrons can drift into it. Charges are Bader's, from critic2, and count the hole's own. They're only a rough guide to a shift, since a hole makes its atom's basin swell, and the border between two atoms of one element moves easily. So a species' gain of Bader electrons overstates what the hole draws from the slab, most of all where its atom is bonded to the surface. A bond here is a distance within about 0.4 Å of the sum of two covalent radii.", "scale": "The calculation gives only differences, so each functional is made to match one measured line of each element, which no shift depends on: B 1s at 199.98 eV in BCl3 gas (as given by Beach, 1985); Cl 2p3/2 at 207.39 eV in HCl gas (as given by Beach, 1985); O 1s at 539.9 eV in H2O gas (as given by Ozaki et al., 2016); Al 2p3/2 at 72.7 eV from the Fermi level in aluminium (as given by Preobrajenski et al., 2021), with HSE06 made to match r²SCAN on AlCl3 gas instead; N 1s at 405.52 eV in NH3 gas (as given by Jana and Herbert, 2023). ", "known_errors": "Our lab check was on OH, water and small molecules on oxides, half of them on TiO₂. r²SCAN missed 14 measured shifts between two lines of one element in one sample by 0.30 eV on average, or 11% of their mean size (HSE06 by 0.31 eV and PBEsol by 0.29 eV), and by 1.1 at most, and had the right sign in 14 of the 14 of 0.2 eV or more. It missed 4 distances between lines of unlike elements by 0.34 eV on average, or 0.16% (HSE06 by 0.26 eV and PBEsol by 0.53 eV), and by 0.5 at most. That met our own marks. It had no case like this one, with such a species on this sort of substrate, so these values' errors may be larger. The scale of Al is set in a metallic crystal, and carries over to other materials less well. On such scales r²SCAN's binding energies of gases were off from measurements by -0.1 to +0.1 eV for Sn, -1.2 to -0.3 eV for Ti, -1.1 to -0.3 eV for Cr, +0.3 to +0.4 eV for Fe and +0.2 to +0.9 eV for Co (at most 0.3%), and no other element was tested. A distance between such a line and another element's has that error too, and shifts between like compounds should be surer. On the molecules by which we chose the PAW files, r²SCAN's shifts differed on average from those of all-electron PySCF, whose whole core relaxes, by 0.10 eV for B (3%; 5 molecules; 0.12 eV in the final-state part alone), 0.09 eV for Cl (3%; 7 molecules; 0.03 eV in the final-state part alone), 0.03 eV for O (2%; 8 molecules; 0.05 eV in the final-state part alone), 0.15 eV for Al (6%; 6 molecules; 0.09 eV in the final-state part alone) and 0.04 eV for N (1%; 8 molecules; 0.02 eV in the final-state part alone). In tests on a few insulators and semiconductors, a line moved by 0.03 eV on average and 0.16 at most with the holes twice as far apart, at the same coverage (21 holes, in PBEsol); by 0.03 eV on average and 0.10 at most with a thicker slab (9 holes, in PBEsol); by 0.01 eV on average and 0.08 at most with a finer k-mesh (15 holes, in PBEsol); by 0.03 eV on average and 0.13 at most with a cutoff of 600 eV and exact projectors (9 holes, in r²SCAN). Between our thin slabs of one compound, the distance of the substrate's own lines from each other varies by up to about 0.4 eV (0.7 in SrTiO₃). No shift of a surface species from a free molecule was checked against measurements, and such a one also has the error of the face's vacuum level. The lines are for this coverage, and include the field of the species in the other cells. In three PBEsol tests outside metals, a quarter of the coverage moved a line by 0.14 to 0.37 eV, or 14 to 27% of the species' change to the vacuum level. A line also depends on its structure: bonds 0.02 Å shorter moved one molecule's Hf 4f by 0.22 eV.", "substrate": {"about": "Its own lines are of a hole on one atom near the clean slab's middle, which is only 6 Å under its outermost atoms, moved by their initial-state shifts to the mean of that element's atoms there.", "binding_energy_eV": {"Al 2p3/2": {"r²SCAN": 78.35, "HSE06": 78.31, "PBEsol": 78.13}, "N 1s": {"r²SCAN": 401.78, "HSE06": 401.89, "PBEsol": 401.87}}, "electronic_permittivity_in_the_slab's_middle_in_r²SCAN": 4.1, "change_of_the_vacuum_level_from_the_clean_face's_in_r²SCAN_eV": 1.28}, "lines": [{"line": "B 1s", "atom": "B1", "which_is": "B in BCl3, bonded to 3 Cl, and to O of the surface", "atoms_like_it_with_itself": 1, "bond_lengths_ang": {"Cl": [1.89, 1.91, 1.92], "surface O": [1.37]}, "height_over_the_clean_face's_outermost_heavy_atom_ang": 1.2, "binding_energy_eV": {"r²SCAN": 197.05, "HSE06": 196.97, "PBEsol": 197.04}, "shifts": [{"from": "free BCl3's B bonded to 3 Cl", "eV": {"r²SCAN": -2.93, "HSE06": -3.01, "PBEsol": -2.94}, "initial-state_part_in_r²SCAN_eV": -1.78, "final-state_part_in_r²SCAN_eV": -1.15}], "in_r²SCAN": {"bader_charge_without_and_with_the_hole_e": [2.14, 1.11], "species'_gain_of_bader_electrons_with_the_hole": 0.41, "correction_for_the_hole's_images_already_included_eV": 4.07}}, {"line": "Cl 2p3/2", "atom": "Cl2", "which_is": "Cl in BCl3, bonded to B", "atoms_like_it_with_itself": 3, "bond_lengths_ang": {"B": [1.91]}, "hydrogen_bonds": ["accepted from O, 2.37 Å from the H"], "height_over_the_clean_face's_outermost_heavy_atom_ang": 1.6, "binding_energy_eV": {"r²SCAN": 203.37, "HSE06": 203.35, "PBEsol": 203.37}, "shifts": [{"from": "free BCl3's Cl bonded to B", "eV": {"r²SCAN": -3.51, "HSE06": -3.54, "PBEsol": -3.5}, "initial-state_part_in_r²SCAN_eV": -2.13, "final-state_part_in_r²SCAN_eV": -1.38}], "in_r²SCAN": {"bader_charge_without_and_with_the_hole_e": [-0.73, 0.02], "species'_gain_of_bader_electrons_with_the_hole": 0.13, "range_of_the_like_atoms'_initial-state_shifts_from_this_one_eV": [-0.09, 0.16], "correction_for_the_hole's_images_already_included_eV": 4.09}}, {"line": "O 1s", "atom": "O3", "which_is": "surface O bonded to Al, and to B of the species", "atoms_like_it_with_itself": 1, "bond_lengths_ang": {"Al": [1.71], "species B": [1.37]}, "height_over_the_clean_face's_outermost_heavy_atom_ang": -0.1, "binding_energy_eV": {"r²SCAN": 535.5, "HSE06": 535.43, "PBEsol": 535.52}, "in_r²SCAN": {"bader_charge_without_and_with_the_hole_e": [-1.64, -0.94], "correction_for_the_hole's_images_already_included_eV": 3.88}}, {"line": "O 1s", "atom": "O4", "which_is": "surface O bonded to 2 H and Al", "atoms_like_it_with_itself": 1, "bond_lengths_ang": {"H": [1.01, 1.02], "Al": [1.82]}, "hydrogen_bonds": ["donated to Cl, 1.96 Å from the H", "donated to O, 1.57 Å from the H"], "height_over_the_clean_face's_outermost_heavy_atom_ang": 0.0, "binding_energy_eV": {"r²SCAN": 538.71, "HSE06": 538.69, "PBEsol": 538.54}, "in_r²SCAN": {"bader_charge_without_and_with_the_hole_e": [-1.47, -0.89], "correction_for_the_hole's_images_already_included_eV": 3.85}}], "agreement_of_the_functionals": {"shifts_whose_sign_they_agree_on": 2, "shifts_whose_sign_they_disagree_on": 0, "their_mean_span": "0.06 eV, or 2% of the shifts' mean size"}, "clean_face's_top_atoms'_binding_energies_in_r²SCAN_eV": ["O bonded to H and Al, 0.0 Å deep: 536.44"], "structure": {"about": "In Å, with z along the outward normal. The atoms with lines are numbered, and the rest of the species and the slab's nearest atoms follow.", "cell_ang": [[10.556, 0.0, 0.0], [-4.685, 8.773, 0.0], [0.0, 0.0, 26.0]], "atoms": ["B1 0.00 0.00 0.00", "Cl2 -1.70 0.76 0.41", "O3 0.36 0.22 -1.30", "O4 2.93 1.64 -1.17", "Cl 1.29 0.82 1.16", "Cl -0.05 -1.85 0.39", "H 2.37 1.38 -0.37", "H 3.82 2.08 -0.92", "Al -0.29 0.52 -2.85", "Al 2.40 1.97 -2.88", "H 0.95 -1.94 -1.94", "H -2.60 -1.23 -0.50", "H 3.71 -0.49 -1.93", "O 5.19 2.80 -1.21", "N 1.34 0.74 -3.79", "N 4.05 2.19 -3.75", "H -1.41 2.47 -1.96", "N -1.22 2.16 -2.93", "H 1.30 3.99 -1.97", "N 1.52 3.62 -2.91", "N 1.13 -2.23 -2.91", "N 3.87 -0.76 -2.91", "N -1.42 -0.73 -3.72", "O -3.04 -1.67 -1.23", "Al 2.19 -0.94 -3.76", "H 4.06 5.44 -1.96", "Al 5.15 3.43 -2.84", "H 5.81 3.17 -0.57", "H 6.44 1.01 -1.95", "Al 4.94 0.53 -3.76"]}, "run_times": ["the ground state of a slab in VASP, in PBEsol and then r²SCAN and then HSE06, with its answer to a field (136 atoms): 775 s on 16 vCPUs (Intel Xeon).", "a core hole of a slab in VASP, in PBEsol and then r²SCAN and then HSE06, 4 runs (136 atoms): 395 to 568 s each on 16 vCPUs (AMD EPYC, Intel Xeon)."]}